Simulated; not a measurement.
{"formula": "CsAg2I2Cl", "space_group": "Cmcm", "property": "Bader charges", "method": {"name": "r²SCAN+rVV10, with Bader's analysis of the density", "program": "our DFT code", "known_error": "In our tests on over 100 crystals, our DFT code's and VASP's mean charges of an element differed by 0.01 e in the median, and by about 0.3 e at most, in perchlorates, where our DFT code's match a calculation with all the electrons."}, "notes": ["A Bader charge is not an oxidation state: in a salt it's usually smaller, and in an alloy it also counts how the atoms share the space.", "Our own script averages the atoms' charges, and gives any maximum of the density on a bond between two like atoms of a non-metal or metalloid to those atoms.", "The values leave out spin–orbit coupling.", "The remaining notes are on the crystal's structure and ground state.", "r²SCAN+rVV10 puts Cu's and Ag's filled d levels too high, so such a compound's gap is typically 1 to 2 eV too narrow, and can close.", "With spin–orbit coupling a gap in r²SCAN+rVV10 is usually too narrow, so it needn't be nearer the real one than the gap without."], "structure": {"cell": {"a": 11.224, "b": 13.139, "c": 5.862}, "sites": [["Cs", "4c", 0, 0.2166, 0.25], ["Ag", "8e", 0.332, 0, 0], ["I", "8g", 0.2017, 0.8589, 0.25], ["Cl", "4c", 0, 0.601, 0.25]], "relaxed_in": "r²SCAN+rVV10", "starting_structure": "a calculated one from the Alexandria database"}, "values": {"mean_charges_e": {"Cs": 0.84, "Ag": 0.39, "I": -0.48, "Cl": -0.64}, "mean_basin_volumes_Å3": {"Cs": 39.4, "Ag": 22.7, "I": 48.5, "Cl": 29.0}}, "ground_state": {"method": "r²SCAN+rVV10", "program": "our DFT code", "energy_above_hull_meV_per_atom": 49, "magnetic_order": "none"}, "notes_on_the_results": {"notes": ["The basins leave out 2% of the cell, where the density is under 0.001 electrons per bohr³."]}, "run_times": {"this_property": ["Our DFT code, r²SCAN+rVV10 single point with Bader charges (12 atoms, 120 k-points): 60 s on 4 vCPUs (Intel Xeon)."]}}